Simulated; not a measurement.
{"formula": "Ni5Cu", "space_group": "Amm2", "property": "electric field gradients and quadrupole couplings", "method": {"name": "r²SCAN", "program": "our DFT code", "known_error": "In our tests on 74 crystals, none a known magnet or with a U, 83 quadrupole couplings lay typically 10% from the measured ones, but small ones can be far off, and in four salts with nearly degenerate d orbitals Fe's Mössbauer splittings were mostly 1.6 to 3 times too large."}, "notes": ["The gradients are for atoms at rest. Vzz is the tensor's principal value of largest size. A coupling is the size of eQVzz/h, for the isotope's tabulated quadrupole moment Q (Stone, IAEA, INDC(NDS)-0833, 2021). A site's number counts its element's sites in the structure's order.", "The gradients are those of the magnetic state, whose order, uneven filling of the orbitals or slight distortion can give a site a gradient or an asymmetry that the structure's symmetry forbids. Where it makes a site's atoms differ, the largest is given. An NQR line leaves out the hyperfine field of that order, which would split it.", "The remaining notes are on the crystal's structure and ground state.", "r²SCAN can give a metal moments that are too large, or that the real one lacks, and can choose the wrong order."], "caution": "Some of these results are doubtful; see the notes after them.", "values": {"sites": {"Ni1": {"Vzz_1e21_V_per_m2": -1.62, "asymmetry": 0.14, "isotope": "61Ni", "quadrupole_coupling_size_MHz": 6.33, "highest_NQR_line_MHz": 3.17}, "Ni2": {"Vzz_1e21_V_per_m2": 0.84, "asymmetry": 0.1, "isotope": "61Ni", "quadrupole_coupling_size_MHz": 3.28, "highest_NQR_line_MHz": 1.65}, "Ni3": {"Vzz_1e21_V_per_m2": -0.47, "asymmetry": 0.43, "isotope": "61Ni", "quadrupole_coupling_size_MHz": 1.85, "highest_NQR_line_MHz": 0.955}, "Ni4": {"Vzz_1e21_V_per_m2": 0.58, "asymmetry": 0.28, "isotope": "61Ni", "quadrupole_coupling_size_MHz": 2.28, "highest_NQR_line_MHz": 1.16}, "Ni5": {"Vzz_1e21_V_per_m2": 0.59, "asymmetry": 0.02, "isotope": "61Ni", "quadrupole_coupling_size_MHz": 2.32, "highest_NQR_line_MHz": 1.16}, "Cu": {"Vzz_1e21_V_per_m2": 0.4, "asymmetry": 0.99, "isotope": "63Cu", "quadrupole_coupling_size_MHz": 2.15, "highest_NQR_line_MHz": 1.24}}}, "structure": {"cell": {"a": 4.06, "b": 2.463, "c": 12.816}, "sites": [["Ni", "2a", 0, 0, 0], ["Ni", "2a", 0, 0, 0.3316], ["Ni", "2a", 0, 0, 0.6646], ["Ni", "2b", 0.5, 0, 0.1125], ["Ni", "2b", 0.5, 0, 0.7748], ["Cu", "2b", 0.5, 0, 0.4432]], "relaxed_in": "r²SCAN", "starting_structure": "a calculated one from the Alexandria database"}, "ground_state": {"method": "r²SCAN", "program": "our DFT code", "energy_above_hull_meV_per_atom": 62, "magnetic_order": "ferromagnetic"}, "notes_on_the_results": {"notes": ["At Cu, a coarser mesh of k-points changes the gradient by 12%.", "By Löwdin's projections, Cu's d orbitals hold 9.76 electrons, and dxy + dx²−y² − (dxz + dyz)/2 − dz² is −0.01, with z along the axis of Vzz. These counts move charge from anions to cations, so they compare only between sites with like neighbours, and to about 0.03 electron. A positive imbalance makes Vzz more positive, but uneven p orbitals, which aren't counted, often outweigh it.", "The gradient at Ni1, Ni2, Ni3, Ni4 and Ni5 is less sure than the known error says. In our repeats of gradients over 0.3 × 10²¹ V/m² that passed our other checks, our DFT code's and VASP's sizes differed by over a quarter at 17 of 48 sites of Ni and 12 of 44 of Ir, against 4% of all others.", "At Ni1, Ni2, Ni3, Ni4 and Ni5, a coarser mesh of k-points may change the gradient by up to a quarter, or by 0.04 × 10²¹ V/m² where it is small.", "Where the asymmetry is near 1, Vzz's sign and axis say little.", "The remaining notes are on the crystal's structure and ground state.", "Another structure of this formula, one from Alexandria in space group P4/mmm, lies 38 meV per atom below the crystal."]}, "run_times": {"this_property": ["Our DFT code, r²SCAN single point with electric field gradients, 2 runs (6 atoms, spin-polarised): 3.1 min (2,880 k-points) and 5.3 min (6,500 k-points) on 16 vCPUs (Intel Xeon).", "Our DFT code, r²SCAN single point (6 atoms, 1,280 k-points, spin-polarised): 7.3 min on 4 vCPUs (Intel Xeon).", "Together these used 2.7 vCPU-hours."]}}